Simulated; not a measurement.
{"formula": "Ag2CuHgCl6", "space_group": "P1", "property": "band gap", "method": {"name": "HSE06, without phonons or spin–orbit coupling, but for the values that name the coupling", "program": "dft", "known_error": "In our tests on 44 magnetic insulators of 3d metals, HSE06 missed the measured gap, mostly an edge of absorption, by 0.7 eV on average, and was usually too wide."}, "notes": ["Whether the gap is direct is judged in the zone of the magnetic cell, which is twice as large as the crystal's primitive cell and folds its bands.", "That is with the moments along c, and is only an estimate, since a magnet's band edges may be other states in the two methods.", "The remaining notes are on the crystal's structure and ground state.", "r²SCAN binds monovalent Cu in halides too weakly against divalent Cu and the metal, by 0.3 to 0.5 eV for each Cu atom in our tests against measurement. So it makes the real CuCl, CuBr and CuI unstable, and halides with less Cu too stable.", "r²SCAN+rVV10 can choose the wrong magnetic order, or give one to a crystal that really has none."], "caution": "The crystal's structure or ground state is in some doubt; see the notes after the results.", "structure": {"cell": {"a": 6.485, "b": 6.714, "c": 6.73, "alpha": 65.84, "beta": 64.73, "gamma": 63.81}, "sites": [["Ag", "1a", 0, 0, 0], ["Ag", "1a", 0.4409, 0.5234, 0.5405], ["Cu", "1a", 0.763, 0.6309, 0.8279], ["Hg", "1a", 0.255, 0.1482, 0.3206], ["Cl", "1a", 0.0375, 0.8903, 0.4162], ["Cl", "1a", 0.1161, 0.3964, 0.9169], ["Cl", "1a", 0.4199, 0.8559, 0.7224], ["Cl", "1a", 0.5168, 0.361, 0.2192], ["Cl", "1a", 0.6769, 0.8489, 0.0556], ["Cl", "1a", 0.8452, 0.3905, 0.6187]], "relaxed_in": "r²SCAN+rVV10", "starting_structure": "a calculated one from the Alexandria database"}, "values": {"band_gap_eV": 2.05, "gap_type": "indirect", "least_direct_gap_eV": 2.16, "band_gap_with_spin_orbit_eV": 2.02, "sizes_of_the_largest_moments_within_atomic_spheres_μB": {"Cu": 0.64}}, "ground_state": {"method": "r²SCAN+rVV10", "program": "dft", "energy_above_hull_meV_per_atom": 36, "band_gap_eV": 0.7, "band_gap_with_spin_orbit_eV": 0.67, "magnetic_order": "antiferromagnetic"}, "notes_on_the_results": {"notes": ["The gap with spin–orbit coupling is HSE06's, less the 0.03 eV that the coupling takes from the gap in r²SCAN+rVV10 on this structure.", "The remaining notes are on the crystal's structure and ground state.", "The crystal's relaxation moved far from the starting structure."]}, "run_times": {"this_property": ["HSE06 single point with band energies (20 atoms, 18 k-points, bands at 8 k-points, spin-polarised): 3.7 min on 16 vCPUs (Intel Xeon)."]}}